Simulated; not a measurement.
{"material": "P6₃/mcm Zr₅Ge₃(0001) on R-3m Bi(0001)", "family": "joints between two conductors", "design": {"substrate": "Bi", "film": "Zr5Ge3", "fit": 1}, "method": "One abrupt interface between two stoichiometric slabs in vacuum, at 0 K, with the film strained to the substrate. Indices are on the axes of each space group's standard setting. Each crystal was relaxed beforehand in r²SCAN+rVV10 in VASP. The learned potential PET-MAD ranked its faces and endings, and with D3 chose the arrangement, and but for magnetic metals and some other magnets set the film's thinning and inner displacements and each slab's far face, which DFT holds as they are. r²SCAN+rVV10 in our DFT code (PAW, 480 eV, dipole correction) relaxed up to 6 Å on each side of the interface, and the same atoms of each slab alone, for up to three pairs of endings. The values are those of the pair with the highest work of separation less the cost of its two cuts, which is the potential's less what the bare slabs gain in DFT.", "check_against_measurements": {"summary": "The works were compared with published values for 30 pairs. The 6 pairs of solid elements, whose values rest on estimated surface energies, were 0.27 J/m² off (root mean square), but the 24 of a metal on a carbide, nitride or boride, mostly measured as liquid drops and then raised by 28% (the median by which the solid metals' calculated surface energies exceed their liquids' measured surface tensions), were 1.3 J/m² too high on average, and their differences hardly beat predicting none (1.15 against 1.26 J/m²). The work functions of 41 faces, nearly all of elements, were 0.31 eV off, and 0.11 eV too low on average. Works between other compounds, and the distance, are unchecked. About a fifth of the library was added after this comparison: most of its magnets, ordered alloys and semimetals, every crystal of over 24 atoms, and those with Pr, Nd or a noble gas.", "properties": {"work of separation": {"bar": "missed, with an error in a change of 1.18 J/m², against a bar of 0.45 and 1.44 for predicting no change", "least_change_taken_as_resolved": "1.45 J/m²"}, "contact potential": {"bar": "missed, with an error in a change of 0.41 eV, against a bar of 0.30 and 0.82 for predicting no change", "least_change_taken_as_resolved": "0.45 eV"}}}, "warnings": ["Nothing tests how far the two crystals would react in time, or whether this interface could be grown. Other faces, endings or oxygen contents can give very different values."], "caution": "Some of these results are doubtful; see the notes after them.", "substrate": {"formula": "Bi", "space_group": "R-3m", "lattice_lengths_A": [4.524, 4.524, 12.052], "face": "(0001)", "cells_in_the_ending": 1, "outer_planes_before_relaxing": "Bi, Bi at 1.6 Å", "bare_work_function_eV": 4.11}, "film": {"formula": "Zr5Ge3", "space_group": "P6_3/mcm", "lattice_lengths_A": [8.062, 8.062, 5.594], "face": "(0001)", "cells_in_the_ending": 1, "outer_planes_before_relaxing": "Zr₂, Zr₃Ge₃ at 1.4 Å, Zr₂ at 2.8 Å", "on_the_relaxed_bare_face": "each element's outermost atom lies at a depth of 0.0 Å for Zr and 1.2 Å for Ge", "note": "The lattice lengths are the unstrained crystal's, and the bare levels the strained film's.", "bare_work_function_eV": 2.85}, "fit": "1 cell of Zr₅Ge₃(0001) on 3 of Bi(0001), with [2-1-10] along [10-10], in 53.2 Å² and 58 atoms; the film is strained by −2.8% and −2.8% in the plane and +1.7% along its normal", "values": {"work_of_separation_J_per_m2": 2.21, "shortest_distance_across_A": 2.91, "contact_potential_eV": -1.26}, "standard_errors": {}, "definitions": {"work_of_separation_J_per_m2": "The energy to part the interface into two relaxed slabs, with the film still strained.", "shortest_distance_across_A": "The shortest distance between an atom of the substrate and one of the film.", "contact_potential_eV": "The film's work function less the substrate's, on the bare faces that join."}, "search": ["the learned potential PET-MAD, with D3's dispersion, relaxed 48 placings of 3 pairs of endings, and has a work of separation of 2.10 J/m² for this one", "Bi ends, before relaxing and in one cell of its face, in Bi, Bi at 1.6 Å", "Zr₅Ge₃ ends, before relaxing and in one cell of its face, in Zr₂, Zr₃Ge₃ at 1.4 Å, Zr₂ at 2.8 Å"], "other_endings": ["in the same DFT with Zr₅Ge₃ ending in Zr, Zr₃Ge₃ at 1.4 Å, Zr₂ at 2.8 Å (the cut goes through a plane of Zr₂, and leaves it partly filled, with Zr), which ranks 0.65 J/m² behind: contact potential −1.15 eV and work of separation 1.58 J/m², with a bare work function of 2.96 eV for Zr₅Ge₃ and Ge–Bi nearest across (its joined cell's furthest atom, of Bi, moved 2.52 Å; less sure, for a rearranged joined cell)", "in the same DFT with Zr₅Ge₃ ending in Zr₃Ge₃, Zr₂ at 1.4 Å, Zr₃Ge₃ at 2.8 Å, which ranks 1.13 J/m² behind: contact potential −0.06 eV and work of separation 1.07 J/m², with a bare work function of 4.06 eV for Zr₅Ge₃ and Zr–Bi nearest across (its joined cell's furthest atom, of Bi, moved 0.24 Å)"], "bonding": "shortest distance across 2.91 Å (Zr–Bi, the film's atom first); contacts within 1.17 times their covalent radii and 0.7 Å of both atoms' shortest: Zr–Bi 28.2 per nm² at 2.91–3.47 Å", "structure": {"cell_A": [[0.0, 7.835, 0.0], [-6.786, -3.918, 0.0], [0.0, 0.0, 38.4]], "symbols": "Bi Bi Bi Bi Bi Bi Bi Bi Bi Bi Bi Bi Bi Bi Bi Bi Bi Bi Zr Zr Zr Ge Ge Ge Zr Zr Zr Zr Zr Ge Ge Ge Zr Zr Zr Zr Zr Ge Ge Ge Zr Zr Zr Zr Zr Ge Ge Ge Zr Zr Zr Zr Zr Ge Ge Ge Zr Zr", "substrate_atoms": 18, "positions_from_the_learned_potential_A": [[-4.53, 2.62, 7.12], [-2.27, 3.92, 8.72], [-2.26, 1.3, 11.26], [-4.5, 2.61, 12.85], [-5.79, 4.48, 15.73], [-1.93, 1.53, 16.94], [-0.01, 2.62, 7.12], [-4.53, 0.01, 8.72], [-4.53, -2.61, 11.26], [-6.78, -1.29, 12.85], [-2.74, 4.0, 15.43], [-2.73, 6.24, 17.61], [-2.27, -1.3, 7.12], [-0.01, 0.01, 8.72], [-0.0, 5.22, 11.26], [-2.26, -1.31, 12.87], [-4.67, -0.48, 15.43], [-6.4, 1.45, 16.96], [-1.99, 0.76, 31.22], [-0.3, 5.66, 31.22], [-3.69, 5.67, 31.21], [-1.99, 3.58, 31.27], [-4.64, 0.34, 31.27], [-6.13, 4.25, 31.28], [-4.26, 2.72, 30.03], [-6.51, -1.2, 30.03], [-1.99, 4.69, 28.47], [-3.69, -0.22, 28.46], [-0.31, 7.62, 28.47], [-2.0, 1.89, 28.53], [-6.11, 1.18, 28.53], [-4.66, 5.1, 28.52], [-6.52, -1.2, 27.07], [-4.25, 2.72, 27.07], [-1.99, 0.78, 25.65], [-0.29, 5.65, 25.65], [-3.7, 5.66, 25.65], [-2.0, 3.58, 25.65], [-4.65, 0.34, 25.65], [-6.13, 4.25, 25.65], [-4.26, 2.72, 24.23], [-6.52, -1.2, 24.23], [-1.97, 4.68, 22.88], [-3.68, -0.19, 22.87], [-0.29, 7.63, 22.73], [-1.98, 1.89, 22.76], [-6.1, 1.2, 22.78], [-4.64, 5.11, 22.86], [-6.48, -1.16, 21.33], [-4.22, 2.75, 21.32], [-1.96, 0.81, 19.96], [-0.26, 5.68, 19.98], [-3.6, 5.72, 20.32], [-1.93, 3.56, 19.95], [-4.64, 0.41, 19.95], [-6.07, 4.31, 19.97], [-4.21, 3.23, 18.22], [-6.08, -1.38, 18.23]], "relaxed_positions_A": [[-4.53, 2.62, 7.12], [-2.27, 3.92, 8.72], [-2.26, 1.3, 11.26], [-4.51, 2.59, 12.88], [-5.84, 4.44, 15.76], [-1.96, 1.56, 17.01], [-0.01, 2.62, 7.12], [-4.53, 0.01, 8.72], [-4.53, -2.61, 11.26], [-6.8, -1.28, 12.88], [-2.78, 4.07, 15.44], [-2.68, 6.27, 17.64], [-2.27, -1.3, 7.12], [-0.01, 0.01, 8.72], [-0.0, 5.22, 11.26], [-2.24, -1.29, 12.87], [-4.64, -0.56, 15.43], [-6.39, 1.4, 17.02], [-1.99, 0.78, 31.25], [-0.3, 5.68, 31.25], [-3.68, 5.68, 31.25], [-1.99, 3.59, 31.3], [-4.64, 0.35, 31.31], [-6.13, 4.27, 31.32], [-4.26, 2.74, 30.06], [-6.51, -1.18, 30.06], [-1.99, 4.7, 28.5], [-3.68, -0.21, 28.49], [-0.31, 7.63, 28.5], [-1.99, 1.9, 28.56], [-6.11, 1.2, 28.56], [-4.66, 5.11, 28.56], [-6.52, -1.18, 27.11], [-4.25, 2.74, 27.11], [-1.99, 0.79, 25.69], [-0.29, 5.67, 25.69], [-3.7, 5.67, 25.69], [-1.99, 3.59, 25.68], [-4.64, 0.35, 25.69], [-6.13, 4.26, 25.68], [-4.26, 2.74, 24.26], [-6.52, -1.18, 24.26], [-1.97, 4.69, 22.89], [-3.68, -0.18, 22.89], [-0.28, 7.64, 22.81], [-1.98, 1.9, 22.81], [-6.11, 1.21, 22.81], [-4.64, 5.13, 22.91], [-6.48, -1.18, 21.35], [-4.24, 2.77, 21.35], [-1.97, 0.82, 20.03], [-0.26, 5.68, 20.04], [-3.63, 5.71, 20.33], [-1.94, 3.58, 19.99], [-4.63, 0.41, 19.99], [-6.1, 4.28, 19.95], [-4.22, 3.22, 18.23], [-6.08, -1.39, 18.23]], "largest_force_eV_per_A": 0.031}, "notes_on_the_results": {"warnings": ["Bi has few states at its Fermi level, which its faces, strain or doping can therefore move, and it's calculated without spin–orbit coupling.", "The joined cell has rearranged, moving an atom of Bi in Bi by 2.3 Å, and another search could end elsewhere.", "In the joined cell, through much of the slab of Bi, some distances between neighbours have changed by about 0.7 Å beyond any strain, so it may no longer have the structure that is named."]}, "run_times": ["structure search with the learned potential PET-MAD and D3 (58 atoms): 211 s on 16 vCPUs (AMD EPYC).", "r²SCAN+rVV10 relaxation of a slab in our DFT code, 7 runs (18 to 58 atoms): 51 to 354 s each on 16 vCPUs (Intel Xeon).", "r²SCAN+rVV10 single point of a slab in our DFT code, 3 runs (58 atoms): 183 to 527 s each on 60 vCPUs (Intel Xeon).", "r²SCAN+rVV10 single point of a slab in our DFT code, 4 runs (18 to 40 atoms): 109 to 433 s each on 16 vCPUs (Intel Xeon)."]}